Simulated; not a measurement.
{"formula": "HfVF6", "space_group": "Fm-3m", "property": "magnetocrystalline anisotropy and orbital moments", "method": {"name": "r²SCAN with spin–orbit coupling, in the projected form, by second variation", "program": "dft", "known_error": "On insulators with first-row d³ or high-spin d⁵ ions in our tests, it missed the measured anisotropy by up to 0.35 meV per magnetic atom. On eight of those in the DFT code, second variation missed by up to 0.13 meV, which was half of that crystal's measured value, and gave the wrong sign for one with a tiny anisotropy. r²SCAN has no unique form for spins that can tilt. On 60 random magnets with small cells, in the DFT code but with older PAW data and coarser k-meshes, the spin–orbit part in its multicollinear form, which we trust less, differed from the projected form's by a median of 21%, and had the other sign for 6. In the projected form, second variation came within 10% of self-consistent runs for 56 of the 58 of those that had both."}, "notes": ["These values belong to the calculated collinear order, which may well not be the real one, and another order would have others.", "Spin–orbit coupling is added to the collinear state by second variation. In r²SCAN the spin moments within atomic spheres are V ±2.26 μB. This calculation leaves out the U, so its moments and gap differ from the ground state's. Without spin–orbit coupling, and on a rough k-mesh, the gap is about 2.6 eV.", "The anisotropy is for 0 K, and includes the dipolar energy. We haven't tested the orbital moments against measurements.", "The remaining notes are on the crystal's structure and ground state.", "In our tests on five chlorides and bromides, the gap in r²SCAN with a U was up to 1.5 eV too narrow. We have tested no fluoride, whose gap may be several eV too narrow.", "r²SCAN+U can choose the wrong magnetic order, or give one to a crystal that really has none."], "caution": "Some of these results are doubtful; see the notes after them.", "structure": {"cell": {"a": 8.143}, "sites": [["Hf", "4a", 0, 0, 0], ["V", "4b", 0.5, 0.5, 0.5], ["F", "24e", 0.2456, 0, 0]], "relaxed_in": "r²SCAN+U (U = 1 eV on V)", "starting_structure": "a measured one from the Crystallography Open Database"}, "values": {"anisotropy_constant_MJ_per_m3": -0.014, "anisotropy_energy_meV_per_magnetic_atom": -0.012, "easy_plane_at_right_angles_to": "c", "direction_is_clear_of_the_known_error": false, "orbital_moments_μB": {"spins along c": {"V": -0.033}, "spins along a": {"V": -0.033}}}, "ground_state": {"method": "r²SCAN+U", "program": "dft", "energy_above_hull_meV_per_atom": 0, "magnetic_order": "antiferromagnetic"}, "notes_on_the_results": {"notes": ["In the calculated order, spins are opposed in 2/3 of the V–V pairs at 5.76 Å and in none at 8.14 Å. The real crystal's pattern can be another.", "The spins come out lying in the plane at right angles to c. Along c they cost 0.0119 meV per magnetic atom more, so K = −0.0141 MJ/m³. K is less than semilocal functionals usually miss by in an insulator, so which direction is easier isn't settled. The order has less symmetry than the crystal, and this is for the domain whose spins are reversed by the shortest step along [011] and kept by that along [110].", "In meV per magnetic atom, the energy along a less that along c is made of −0.0002 from spin–orbit coupling in second variation and −0.0117 from the dipolar fields between the atoms (without a sample's shape). Half the change in each element's spin–orbit energy is Hf +0.0006, V −0.0006, F +0.0000. That splits what two elements cause together equally between them, and would add up to the first part if second order were exact.", "Orbital moments are means over a site's atoms, projected on orthogonalised (Löwdin) atomic orbitals, in second variation, and positive where parallel to the atom's spin.", "The dipolar part is summed over the spin density of the run without spin–orbit coupling. It leaves out each atom's field on itself, taking an atom to be all the points that lie nearest to it.", "In its projected form, r²SCAN sees the spin density only along the direction that is being tested, so a tilt of the spins away from that direction has no exchange field.", "By the DFT code's own check, second variation's spin–orbit part may be off even in sign, through terms of higher order in the coupling or too coarse a k-mesh.", "The finest k-mesh has 256 points, with a smearing of 0.05 eV. The directions are compared by their free energies at that smearing. The PAW data and the cutoff, of 627 eV, are the defaults of the DFT code."]}, "run_times": {"this_property": ["r²SCAN single point (16 atoms, 32 k-points, spin-polarised): 9 s on 4 vCPUs (Intel Xeon).", "NumPy and SciPy, dipolar sum over the spin density: 8 s on 4 vCPUs (Intel Xeon).", "r²SCAN single point with force-theorem magnetic anisotropy, continued from the converged state, 2 runs (16 atoms, 32 k-points, spin-polarised): 41 s and 90 s (256-point k-mesh for the non-self-consistent bands) on 4 vCPUs (Intel Xeon).", "Together these used 9.9 vCPU-minutes."]}}